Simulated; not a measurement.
{"formula": "TaAs", "space_group": "I4_1md", "property": "plasma frequency and Fermi velocity", "method": {"name": "r²SCAN", "program": "Our DFT code and BoltzTraP2 26.3.1", "known_error": "In our tests on 28 metals, its plasma frequencies missed the measured ones by 13% in the median and were mostly too high, most of all in the magnets Fe and FeSn, at 1.7 and 2.6 times the measured."}, "caution": "Some of these results are doubtful; see the notes after them.", "structure": {"cell": {"a": 3.442, "c": 11.713}, "sites": [["Ta", "4a", 0, 0, 0], ["As", "4a", 0, 0, 0.4174]], "relaxed_in": "r²SCAN", "starting_structure": "a calculated one from the Materials Project"}, "values": {"plasma_frequency_eV": null, "rms_fermi_velocity_1e5_m_per_s": null, "resistivity_times_mean_free_path_1e-16_ohm_m2": null}, "ground_state": {"method": "r²SCAN", "program": "our DFT code", "energy_above_hull_meV_per_atom": 0, "magnetic_order": "none"}, "notes_on_the_results": {"notes": ["BoltzTraP2 interpolated the bands from 1826 irreducible k-points. The sums over the Fermi surface are at 300 K, without spin–orbit coupling. The plasma frequency is Drude's, unscreened. All electrons are taken to have one mean free path λ, which isn't calculated. Correlations that make electrons heavier are left out. The figures below failed a check, so they are only a guide, and aren't given as values.", "The plasma frequency is 1.18 eV in the ab plane and 0.63 along c, with a root mean square of 1.03. The root-mean-square velocity is 4.54 × 10⁵ m/s.", "The resistivity times λ is 181 × 10⁻¹⁶ Ω m² in the ab plane and 481 along c, with a harmonic mean of 229.", "These figures aren't settled: between the two densest k-meshes that were used, the lowest, the middle and the highest plasma frequency differ by 0.03, 0.23 and 0.23 eV, and their root mean square by 16%.", "These figures fail our check of the slopes at some points, where the interpolated ones are about 8% too shallow.", "The remaining notes are on the crystal's structure and ground state.", "Only estimates put some other structures of this formula higher, so one may still be lower. They rest partly on a stored DFT result in VASP's r²SCAN, shifted by a fit to the scale of our DFT code's r²SCAN, and partly on a structure that a learned potential relaxed, and DFT didn't.", "The ground state's bands, in r²SCAN, touch or overlap only slightly, and that functional can close a real gap."]}, "run_times": {"this_property": ["Our DFT code, r²SCAN single point with band energies, 6 runs (4 atoms, 800 k-points): from 7 s (bands at 108 k-points) to 20 s (bands at 264 k-points) on 4 vCPUs (AMD EPYC), summing to 94 s.", "Our DFT code, r²SCAN single point with band energies (4 atoms, 800 k-points, bands at 1,826 k-points): 23 s on 16 vCPUs (Intel Xeon).", "BoltzTraP2, band interpolation and Boltzmann transport, 4 runs (4 atoms): from 5 s (2 bands, 108 irreducible k-points) to 27 s (3 bands, 1,826 irreducible k-points) on 4 vCPUs (AMD EPYC), summing to 43 s.", "Together these used 15 vCPU-minutes."]}}